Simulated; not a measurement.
{"formula": "NiRhPt", "space_group": "Cm", "property": "plasma frequency and Fermi velocity", "method": {"name": "r²SCAN", "program": "The DFT code and BoltzTraP2 26.3.1", "known_error": "In our tests on 28 metals, its plasma frequencies missed the measured ones by 13% in the median and were mostly too high, most of all in the magnets Fe and FeSn, at 1.7 and 2.6 times the measured."}, "notes": ["BoltzTraP2 interpolated the bands from 6343 irreducible k-points. The sums over the Fermi surface are at 300 K, without spin–orbit coupling. The plasma frequency is Drude's, unscreened. All electrons are taken to have one mean free path λ, which isn't calculated. Correlations that make electrons heavier are left out.", "These are the figures of the magnetic order that is given, and can change much with that order.", "The remaining notes are on the crystal's structure and ground state.", "The magnetic orders were compared without spin–orbit coupling, which is strong on Rh, and can change which is lowest.", "r²SCAN can give a metal moments that are too large, or that the real one lacks, and can choose the wrong order."], "structure": {"cell": {"a": 8.402, "b": 3.78, "c": 5.331, "beta": 107.64}, "sites": [["Ni", "2a", 0, 0, 0], ["Ni", "2a", 0.3331, 0, 0.6679], ["Rh", "2a", -0.0001, 0, 0.5048], ["Rh", "2a", 0.6691, 0, 0.3416], ["Pt", "2a", 0.3374, 0, 0.1669], ["Pt", "2a", 0.6626, 0, 0.8349]], "relaxed_in": "r²SCAN", "starting_structure": "a calculated one from the Alexandria database"}, "values": {"plasma_frequency_eV": 5.27, "rms_fermi_velocity_1e5_m_per_s": 3.55, "resistivity_times_mean_free_path_1e-16_ohm_m2": 7.15, "lowest_plasma_frequency_eV": 4.45, "highest_plasma_frequency_eV": 5.79, "resistivity_times_mean_free_path_along_best_axis_1e-16_ohm_m2": 6.19, "resistivity_times_mean_free_path_along_worst_axis_1e-16_ohm_m2": 9.18, "spin_polarisation_of_current_percent": -2}, "ground_state": {"method": "r²SCAN", "program": "dft", "energy_above_hull_meV_per_atom": 38, "magnetic_order": "ferromagnetic"}, "notes_on_the_results": {"notes": ["The plasma frequency is 5.79 eV at 7° from the normal to the ab plane, 5.46 along b and 4.45 at 7° from a, with a root mean square of 5.27.", "The resistivity times λ is 6.19 × 10⁻¹⁶ Ω m² at 4° from the normal to the ab plane, 6.70 along b and 9.18 at 4° from a, with a harmonic mean of 7.15.", "The mean plasma frequency is 3.69 eV for the majority spin and 3.76 eV for the minority spin, which add in squares. In these sums the two spins have 0.37 and 0.76 states per eV and atom, with root-mean-square velocities of 4.34 and 3.09 × 10⁵ m/s. With one relaxation time, the current's spin polarisation is 2%, in favour of the minority spin."]}, "run_times": {"this_property": ["r²SCAN single point with band energies, 21 runs (6 atoms, 1,200 k-points, spin-polarised): from 26 s (bands at 370 k-points) to 71 s (bands at 577 k-points) on 16 vCPUs (AMD EPYC), summing to 16 min.", "BoltzTraP2, band interpolation and Boltzmann transport, 3 runs (6 atoms, 16 bands): from 13 s (741 irreducible k-points) to 30 s (2,018 irreducible k-points) on 4 vCPUs (AMD EPYC), summing to 57 s.", "BoltzTraP2, band interpolation and Boltzmann transport (6 atoms, 16 bands, 6,343 irreducible k-points): 2.0 min on 32 vCPUs (AMD EPYC).", "Together these used 5.5 vCPU-hours."]}}